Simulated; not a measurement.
{"series": "CF3C(O)CC(CF3)O*, on the clean faces of conductors", "what_changes": "the face", "about": "These values are gathered from the members' own records, and the series may have further members that aren't given here. A pair of members is compared in the methods that have both. The methods disagree on it if two put it in opposite orders, each by more than any stated margin, and it's otherwise too close to tell if one is within that margin. Signs are counted likewise. A percentage is null where the mean size is within the margin. Agreement between methods doesn't show that they're right.", "quantities": [{"quantity": "the energy of 2 H2O(g) + 5 CH4(g) + 6 HF(g) → CF3C(O)CC(CF3)O* + 15 H2(g), in eV", "methods_and_checks": ["Plane-wave PAW DFT. rev-vdW-DF2 made the structures and vibrations, from starts that learned potentials proposed, and r²SCAN+rVV10, optB88-vdW and RPBE are single points on those structures. optB88-vdW is close kin to rev-vdW-DF2, so their agreement shows little, and RPBE has no dispersion, so it binds large fragments too weakly. A star marks what is adsorbed. Each fragment is alone in its cell on a clean face, where a film that grows is crowded and rough. Energies are electronic, with no zero-point energy unless they say so. Against 9 binding energies of H, O and small molecules on Ru, Rh and Ir, derived from measurements, the mean absolute error was 0.33 eV (29% of the mean size) in rev-vdW-DF2, 0.49 (43%) in r²SCAN+rVV10, 0.33 (29%) in optB88-vdW and 0.29 (25%) in RPBE. In rev-vdW-DF2, all of them were too strong. RPBE's error is mostly that of NH₃ and two alkanes, which it binds too weakly or not at all. In rev-vdW-DF2, 7 differences between them of over 0.2 eV (0.61 on average) were 25% off, and 100% had the right sign. So rev-vdW-DF2 missed our pass mark (0.2 eV and 25%, with differences under 50% off and 85% right in sign). Trends between faces are barely tested. No measured case had a halogen, a precursor or a large ligand, or was on Mo or a compound."], "members": [{"member": "Cu(111)", "rev-vdW-DF2": 9.95, "r²SCAN+rVV10": 10.29, "optB88-vdW": 9.56, "RPBE": 12.85}, {"member": "Ir(100)", "rev-vdW-DF2": 8.3, "r²SCAN+rVV10": 8.51, "optB88-vdW": 8.09, "RPBE": 11.72}, {"member": "Ir(111)", "rev-vdW-DF2": 8.97, "r²SCAN+rVV10": 9.33, "optB88-vdW": 8.68, "RPBE": 12.11}, {"member": "Ir(211)", "rev-vdW-DF2": 8.19, "r²SCAN+rVV10": 8.62, "optB88-vdW": 7.88, "RPBE": 10.91}, {"member": "Rh(100)", "rev-vdW-DF2": 8.13, "r²SCAN+rVV10": 8.36, "optB88-vdW": 7.87, "RPBE": 11.52}, {"member": "Rh(111)", "rev-vdW-DF2": 9.01, "r²SCAN+rVV10": 9.41, "optB88-vdW": 8.67, "RPBE": 12.09}, {"member": "Rh(211)", "rev-vdW-DF2": 8.87, "r²SCAN+rVV10": 9.1, "optB88-vdW": 8.64, "RPBE": 12.56}, {"member": "η₂-CuAl(001)", "rev-vdW-DF2": 7.58, "r²SCAN+rVV10": 8.3, "optB88-vdW": 7.05, "RPBE": 10.33}, {"member": "θ-CuAl₂(001)", "rev-vdW-DF2": 7.28, "r²SCAN+rVV10": 7.97, "optB88-vdW": 6.71, "RPBE": 10.23}, {"member": "θ-CuAl₂(101)", "rev-vdW-DF2": 8.18, "r²SCAN+rVV10": 8.71, "optB88-vdW": 7.66, "RPBE": 11.56}], "agreement": {"margin": 0.05, "all methods but RPBE": {"on_each_member's_sign": {"agree": 10, "disagree": 0}, "on_each_pair's_order": {"agree": 37, "disagree": 4, "too_close_to_tell": 4}}, "all methods": {"on_each_member's_sign": {"agree": 10, "disagree": 0}, "on_each_pair's_order": {"agree": 37, "disagree": 7, "too_close_to_tell": 1}}, "r²SCAN+rVV10 against rev-vdW-DF2": {"on_each_member's_sign": {"agree": 10, "disagree": 0}, "on_each_pair's_order": {"agree": 40, "disagree": 2, "too_close_to_tell": 3}, "mean_difference": 0.414, "mean_absolute_difference_as_percent_of_the_mean_size": 4.9, "mean_absolute_difference_in_changes_between_members_as_percent_of_their_mean_size": 23.8}, "optB88-vdW against rev-vdW-DF2": {"on_each_member's_sign": {"agree": 10, "disagree": 0}, "on_each_pair's_order": {"agree": 39, "disagree": 0, "too_close_to_tell": 6}, "mean_difference": -0.365, "mean_absolute_difference_as_percent_of_the_mean_size": 4.3, "mean_absolute_difference_in_changes_between_members_as_percent_of_their_mean_size": 17.2}, "RPBE against rev-vdW-DF2": {"on_each_member's_sign": {"agree": 10, "disagree": 0}, "on_each_pair's_order": {"agree": 39, "disagree": 3, "too_close_to_tell": 3}, "mean_difference": 3.14, "mean_absolute_difference_as_percent_of_the_mean_size": 37.2, "mean_absolute_difference_in_changes_between_members_as_percent_of_their_mean_size": 42.6}}}]}